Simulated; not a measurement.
{"formula": "Sr2IrC", "space_group": "I-42d", "property": "electric field gradients and quadrupole couplings", "method": {"name": "r²SCAN", "program": "our DFT code", "known_error": "In our tests on 74 crystals, 83 quadrupole couplings of various elements lay typically 10% from the measured ones, and within 25% four times in five, though small ones can be far off."}, "notes": ["The gradients are for atoms at rest. Vzz is the tensor's principal value of largest size. A coupling is the size of eQVzz/h, for the isotope's tabulated quadrupole moment Q (Stone, IAEA, INDC(NDS)-0833, 2021). The gradients are calculated with harder PAW data than usual, which can change the gradients at elements other than Ir by about a tenth.", "Spin–orbit coupling is left out, which can move the gradients at and beside Ir. In our tests it moved some heavy elements' by next to nothing, and Bi's in Bi₂Se₃ by over half.", "The gradient at Ir is less sure than the known error says. In our repeats of gradients over 0.3 × 10²¹ V/m² that passed our other checks, our DFT code's and VASP's sizes differed by over a quarter at 17 of 48 sites of Ni and 12 of 44 of Ir, against 4% of all others."], "caution": "Some of these results are doubtful; see the notes after them.", "structure": {"cell": {"a": 10.826, "c": 3.862}, "sites": [["Sr", "8d", 0.4586, 0.25, 0.125], ["Ir", "4a", 0, 0, 0], ["C", "4b", 0, 0, 0.5]], "relaxed_in": "r²SCAN", "starting_structure": "a calculated one from the Open Quantum Materials Database"}, "values": {"sites": {"Sr": {"Vzz_1e21_V_per_m2": -15.9, "asymmetry": 0.17, "isotope": "87Sr", "quadrupole_coupling_size_MHz": 117, "highest_NQR_line_MHz": 19.5}, "C": {"Vzz_1e21_V_per_m2": -5.74, "asymmetry": 0.0}}}, "ground_state": {"method": "r²SCAN", "program": "our DFT code", "energy_above_hull_meV_per_atom": 6, "magnetic_order": "none"}, "notes_on_the_results": {"notes": ["By Löwdin's projections, Ir's d orbitals hold 7.84 electrons, and dxy + dx²−y² − (dxz + dyz)/2 − dz² is +0.72, with z along the axis of Vzz. These counts move charge from anions to cations, so they compare only between sites with like neighbours, and to about 0.03 electron. A positive imbalance makes Vzz more positive, but uneven p orbitals, which aren't counted, often outweigh it.", "At Sr and C, a coarser mesh of k-points may change the gradient by up to a quarter, or by 0.04 × 10²¹ V/m² where it is small."]}, "run_times": {"this_property": ["Our DFT code, r²SCAN single point with electric field gradients (8 atoms, 2,187 k-points, 800 eV cutoff): 62 s on 16 vCPUs (AMD EPYC).", "Our DFT code, r²SCAN single point with electric field gradients (8 atoms, 1,029 k-points, 800 eV cutoff): 1.9 min on 4 vCPUs (AMD EPYC).", "Our DFT code, r²SCAN single point (8 atoms, 375 k-points): 20 s on 4 vCPUs (AMD EPYC).", "Together these used 26 vCPU-minutes."]}}